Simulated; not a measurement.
{"formula": "Ni2AuGe4", "space_group": "R-3m", "property": "phonon-limited electrical resistivity", "method": {"name": "Harmonic phonons and their coupling to the electrons by linear response in PBEsol, with spin–orbit coupling, and then the Boltzmann equation, whose result our own script scales to the converged plasma energy", "program": "dft", "known_error": "In our tests on 16 heavy metals it gave 0.6 to 1.3 times the measured resistivities, and typically 0.85 times."}, "notes": ["The mesh of phonons stands for a supercell 12 Å wide. The electrons' smearing of 0.4 eV, with which the phonons were calculated, can hide a weak charge-density wave. For the sums over the Fermi surface, the phonons and their coupling were interpolated onto a much denser mesh.", "The resistivity that is given without an axis is the inverse of the conductivity's mean over directions, the mean free path is a mean too, and the plasma energy a root mean square.", "The wire is a square one along the best of three directions at right angles, whose walls scatter every electron diffusely. Wires in other directions may differ: in our two tests on cubic metals, they gave up to 7% more in NiAl, and about twice as much in ReO₃.", "In our tests on 19 superconductors, which were without spin–orbit coupling, λ in PBEsol missed the value inferred from experiment by a factor of 1.4 on average.", "It's in PBEsol since we don't run r²SCAN's linear response with spin–orbit coupling."], "caution": "Some of these results are doubtful; see the notes after them.", "structure": {"cell": {"a": 3.897, "c": 25.288}, "sites": [["Ni", "6c", 0, 0, 0.1025], ["Au", "3a", 0, 0, 0], ["Ge", "6c", 0, 0, 0.1984], ["Ge", "6c", 0, 0, 0.395]], "relaxed_in": "r²SCAN", "starting_structure": "a calculated one from the Alexandria database"}, "values": {"resistivity_300K_microohm_cm": 14, "resistivity_by_axis_300K_microohm_cm": {"a": 11, "c": 26}, "resistivity_rise_300K_percent_per_K": 0.35, "resistivity_77K_microohm_cm": 2.5, "resistivity_of_8nm_wire_along_best_of_three_axes_300K_microohm_cm": 22, "current_weighted_mean_free_path_300K_nm": 9.3, "drude_lifetime_300K_fs": 11, "electronic_thermal_conductivity_by_wiedemann_franz_300K_W_per_m_K": 53, "plasma_energy_eV": 5.7, "plasma_energy_by_axis_eV": {"a": 6.3, "c": 4.1}, "root_mean_square_fermi_speed_1e6_m_per_s": 0.75, "states_of_both_spins_at_fermi_level_per_eV_per_atom": 0.35, "electron_phonon_coupling_lambda": 0.39, "transport_electron_phonon_coupling": 0.4, "phonon_energy_below_which_half_of_the_transport_coupling_lies_meV": 13, "phonon_energy_below_which_half_of_the_resistivity_at_77K_lies_meV": 10}, "ground_state": {"method": "r²SCAN", "program": "dft", "energy_above_hull_meV_per_atom": 26, "magnetic_order": "none"}, "notes_on_the_results": {"notes": ["The values aren't for the structure given, but for the one to which it relaxes again in PBEsol without spin–orbit coupling, where its volume is 1.0% smaller.", "In μΩ cm, the resistivity is 1207 times the transport coupling, λ_tr, over the square of the plasma energy in eV, times 0.97 for how fully 300 K excites the phonons, and times 0.96 for the rest: the current favours the states that scatter least, and the bands change within kT of the Fermi level. The rise with temperature and the value at 77 K are by Ziman's formula, which at 77 K lay 10 to 80% above the full Boltzmann equation in our tests.", "The mean free path isn't scaled to the converged plasma energy, and its convergence with the mesh for the Fermi surface wasn't checked. With an eighth of the points on the mesh for the Fermi surface, the resistivity comes out within 1%, and the wire's differs by under 1%. The full mesh's density of states is within 3% of the converged one. The phonons' own mesh wasn't refined. At q = (0, 0, 1.5) and q = (0.5, 0, 0.5) in the reciprocal axes of the cell that is given, where a distortion would double the primitive cell, the phonons are merely interpolated, so an instability there could be missed."]}, "run_times": {"this_property": ["PBEsol single point, 2 runs (7 atoms): 6 s (100 k-points) and 14 s (968 k-points) on 4 vCPUs (Intel Xeon).", "PBEsol relaxation (7 atoms, 432 k-points, 5 steps): 19 s on 4 vCPUs (Intel Xeon).", "PBEsol+SOC DFPT electron–phonon coupling with its ground state, Boltzmann resistivity and Eliashberg equations (7 atoms, 432 k-points, 16-point q-mesh, 8,192-point fine k- and q-mesh): 30 min on 60 vCPUs (Intel Xeon).", "Together these used 30 vCPU-hours."]}}